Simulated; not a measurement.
{"film": "amorphous Ga–Zn oxide (Ga:Zn = 1:1)", "defect": "an oxygen vacancy", "method": "Plane-wave PAW DFT in VASP 6.6.1, with the potentials In_d, Ga_d_GW, Zn, O and H, at 450 eV, in a periodic amorphous cell of about 72 metal atoms, made self-consistent at the one k-point (¼, ¼, ¼). Each run begins with a rough one in PBEsol, which in a charged cell gives a BRMIX warning, as it starts from neutral atoms. Every run is a single point at a structure that r²SCAN relaxed in our DFT code, in a cell that a learned potential had quenched. A defect's structure is a minimum from a search about one site. It needn't be the lowest there, nor its charge the stable one. The cell has one defect for about 100 O, and a uniform background cancels any charge. Its O are matched to the perfect film's by the least movement, which also names any vacant site, and a distance from the defect is from the nearest of that site and its H. r²SCAN and LAK are meta-GGAs, and HSE06 is a screened hybrid. A quadrupole coupling, as NMR sees it, is C_Q = eQV_zz/h, where V_zz is the largest principal value in size of the electric field gradient at the nucleus, with the atoms at rest and no spin. η is that tensor's asymmetry, from 0 to 1, and near 1 the sign of C_Q means little. Q is 2.85783 for ²H, −25.58 for ¹⁷O, 772 for ¹¹⁵In, 107 for ⁷¹Ga and 122 for ⁶⁷Zn, in mb (Pyykkö, Mol. Phys. 116, 1328, 2018), the last good to 8%. The cores are frozen, so their polarisation is left out. The atoms described are any H, any hydroxyl's O, the nearest metal to any H on metal and, where electrons are trapped, the nearby metal or pair of metals whose spheres gain most s electrons in r²SCAN. Beside an H, those must also match the metals that hold the electrons in our DFT code. If that leaves no O or no metal, the most changed one is added, which is that within 4 Å whose 1s level the defect moves most, up or down. In, Ga and Zn count as bonded to O within 2.65, 2.35 and 2.5 Å, and to H within 2.45, 2.2 and 2.25, and H to O within 1.3.", "film's_making": "The film is modelled by 8 cubic, periodic and stoichiometric cells of 162 atoms, with no surface and no hydrogen of their own. A learned potential cooled each from a melt, at 10 K/ps from 1,900 to 700 K, at no pressure. r²SCAN relaxed the cells to zero pressure, though a cube keeps a shear stress of about 1 GPa, and aged them: it put a vacancy (neutral, and +2) or a proton at each O, or a hydride beside each metal atom, relaxed, undid that and relaxed again, and kept any form that was over 0.04 eV lower with no O–O or metal–metal bond. A wider search can still find lower ones. A sputtered or ALD film isn't made so, and its structure may differ.", "known_errors": "Against PySCF's r²SCAN with all electrons in 11 small molecules, the gradients at In, Ga and Zn were on average 10 to 12% too small with the usual potentials, and 2 to 4% with semicore ones, which free the next s and p shells. With either they were about 4% too small at O, and 3% too large at H. In four cells of amorphous InGaZnO₄, semicore potentials raised In's by 10%, Ga's by 9% and Zn's by 4%. No value here is corrected for that. In five defects' cells with the usual potentials, a cutoff of 600 eV or four k-points moved an element's in r²SCAN by under 1% on average. No larger cell was tried, and no second code has repeated a film.", "lab_check": "Against seven measured couplings of Zn, Ga and O in crystalline oxides and hydroxides, r²SCAN's median miss was 20%, which misses our bar of 15%, LAK's 20% and HSE06's 18%. r²SCAN's were 20 to 26% too small at three Ga, 43% at the one Zn, and up to 17% too large at three O. With semicore potentials, which we tried afterwards, its median miss was 18%. We found none at In or H, or in a film.", "series": "Quadrupole couplings: oxygen vacancies in amorphous Ga–Zn oxide (Ga:Zn = 1:1)", "cell": {"name": "cell 5, site 79, from a later search", "atoms_with_no_defect": "Ga36 Zn36 O90", "side_Å": 12.7, "film's_density_g/cm³": 5.17}, "charge": "+2", "metals_about_the_vacant_site_in_the_perfect_film": "Ga3", "atoms_within_4_Å_of_the_defect_or_described_below,_by_their_numbers_in_this_cell,_xyz_in_Å": "the vacant site: 0.00 0.00 0.00; O 85: 0.33 -0.31 1.40; Ga 32: 1.35 1.04 0.68; O 140: 0.88 1.31 -1.07; Ga 13: -0.88 1.13 -1.69; Ga 22: -0.31 -1.98 1.52; O 99: -2.01 -0.34 -1.93; O 142: 0.67 -2.82 0.22; Zn 67: -0.52 0.83 2.78; O 144: 0.73 2.15 2.00; O 76: -1.65 2.49 -0.77; O 83: 3.21 1.04 0.47; O 155: -0.32 0.91 -3.48; O 132: -2.38 0.61 2.68; Zn 45: 1.40 0.10 -3.51; O 104: -1.87 -2.36 2.29; Zn 46: 2.15 -2.51 -1.84; Zn 61: 2.17 2.38 -2.15", "about_this_form": ["The film doesn't go back once this defect is undone, so its changes include a lasting rearrangement."], "nuclei": [{"nucleus": "¹⁷O of atom 76", "is": "the most changed O within 4 Å", "neighbours_(and_how_many_O_each_metal_has)": "Ga at 1.81 Å (4 O), Zn at 1.87 Å (3 O), Zn at 1.93 Å (4 O)", "from_the_defect_Å": 3.08, "in_the_perfect_film": "Ga at 1.81 Å (4 O), Zn at 1.88 Å (4 O), Zn at 1.96 Å (4 O)", "moved_from_there_Å": 0.16, "in_the_perfect_film_in_r²SCAN": {"C_Q_MHz": 4.24, "η": 0.79}, "C_Q_MHz": {"r²SCAN": 5.23, "LAK": 4.88, "HSE06": 5.4}, "η": {"r²SCAN": 0.66, "LAK": 0.67, "HSE06": 0.67}}, {"nucleus": "⁶⁷Zn of atom 61", "is": "the most changed metal within 4 Å", "neighbours": "O at 1.91, 1.92, 1.99 and 2.13 Å; nearest metal Zn at 2.77 Å", "from_the_defect_Å": 3.87, "in_the_perfect_film": "O at 1.91, 1.92, 1.93 and 2.09 Å; nearest metal Zn at 2.87 Å", "moved_from_there_Å": 0.18, "in_the_perfect_film_in_r²SCAN": {"C_Q_MHz": 22.7, "η": 0.34}, "C_Q_MHz": {"r²SCAN": 22.4, "LAK": 23.0, "HSE06": 23.2}, "η": {"r²SCAN": 0.56, "LAK": 0.55, "HSE06": 0.58}}], "other_atoms_within_4_Å": {"columns": "the atom (and its neighbours), its distance from the defect in Å, C_Q in MHz in the perfect film in r²SCAN, the same here in r²SCAN, LAK and HSE06, and η here in r²SCAN", "rows": ["O 85 (Ga2Zn) 1.47 -2.99 -5.59 -5.20 -5.80 0.42", "Ga 32 (4 O) 1.83 10.9 -15.0 -14.9 -15.6 0.89", "O 140 (Ga2Zn, was GaZn2) 1.91 2.80 4.62 4.26 4.82 0.17", "Ga 13 (4 O) 2.22 -17.3 30.9 30.8 32.0 0.39", "Ga 22 (4 O) 2.52 16.9 31.1 31.4 32.5 0.92", "O 99 (Ga2Zn) 2.80 3.98 4.27 3.99 4.38 0.84", "O 142 (Ga2Zn) 2.91 4.33 3.60 3.42 3.75 0.44", "Zn 67 (4 O) 2.95 26.1 -23.7 -23.9 -24.8 0.55", "O 144 (Ga2Zn) 3.03 4.75 -4.71 -4.39 -4.93 0.88", "O 83 (Ga3) 3.40 5.87 5.42 5.11 5.58 0.21", "O 155 (GaZn3) 3.61 -1.15 -1.13 -1.13 -1.19 0.46", "O 132 (GaZn2) 3.64 4.91 5.61 5.25 5.76 0.30", "Zn 45 (4 O) 3.78 26.8 20.1 20.5 20.6 0.69", "O 104 (GaZn2) 3.78 5.34 5.88 5.43 6.03 0.54", "Zn 46 (3 O) 3.78 52.4 48.4 49.2 49.1 0.23"]}, "run_times": ["r²SCAN ground state, with core levels and field gradients, in VASP, 2 runs (161 to 162 atoms): 427 to 818 s each on 16 vCPUs (AMD EPYC, Intel Xeon).", "LAK ground state, with core levels and field gradients, in VASP (161 atoms): 586 s on 16 vCPUs (AMD EPYC).", "HSE06 ground state, with core levels and field gradients, in VASP (161 atoms): 3,369 s on 16 vCPUs (AMD EPYC)."]}